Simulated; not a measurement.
{"fragment": "Al(acac)Cl", "formula": "AlC5H7O2Cl", "abbreviations": {"acac": "acetylacetonate, C5H7O2"}, "face": "RuAl(110)", "about": "Part of a network of reactions for the thermal atomic layer deposition of RuAl on itself. The slab was cut from the crystal at rev-vdW-DF2's lattice (a = 2.993 Å), and is 6.3 Å thick, with its lowest 50% of atoms held and Al and Ru outermost. In rev-vdW-DF2 its surface energy is 42% above that of the lowest face that was tried, (100), at chemical potentials midway between those of the film's equilibria with its two neighbouring solids. In rev-vdW-DF2's tests of this slab with Cl, CO and an adatom, a finer k-mesh than the energies' moved an energy of adsorption by up to 0.007 eV (0.4%), a wider cell (where the site was the same) by 0.01 eV (0.6%), and more held layers by 0.05 eV (2.7%), where the percentages are of those energies' mean size. The clean slab has no moment in rev-vdW-DF2, but r²SCAN+rVV10 has a magnetic state that is 1 meV an atom lower, which isn't used.", "method": "Plane-wave PAW DFT. rev-vdW-DF2 made the structures and vibrations, from starts that learned potentials proposed, and r²SCAN+rVV10, optB88-vdW and RPBE are single points on those structures. optB88-vdW is close kin to rev-vdW-DF2, so their agreement shows little, and RPBE has no dispersion, so it binds large fragments too weakly. A star marks what is adsorbed. Each fragment is alone in its cell on a clean face, where a film that grows is crowded and rough. Energies are electronic, with no zero-point energy unless they say so. The slab is Al32Ru32, with its lowest 32 atoms held, in a cell of 1.01 nm² by 22.5 Å, with a dipole correction. Its k-mesh is 2×2 shifted for structures and 3×3 for energies, which are extrapolated from a Gaussian smearing of 0.2 eV. Each energy had a search for lower electronic states. rev-vdW-DF2's also tested for a magnet, and the other methods have spin only where it found one. Free molecules and solids were relaxed in rev-vdW-DF2 too, in cells and meshes of their own, and each method has one cutoff for them and the slab. Atoms count as bonded within 1.22 times the sum of their covalent radii plus 0.1 Å, and hollows of different stacking aren't told apart. Wavenumbers are with the slab held still, so by the reduced mass the stretch of a bond to one of its atoms is too low, by up to about half where that atom is much the lighter.", "search": "The learned potential PET-MAD relaxed 112 starts, which were made by docking it at random sites. It then tried 96 changes to the lowest. Another learned potential relaxed 144 more starts. DFT relaxed 5 of the proposed structures.", "known_errors": ["Against 9 binding energies of H, O and small molecules on Ru, Rh and Ir, derived from measurements, the mean absolute error was 0.33 eV (29% of the mean size) in rev-vdW-DF2, 0.49 (43%) in r²SCAN+rVV10, 0.33 (29%) in optB88-vdW and 0.29 (25%) in RPBE. In rev-vdW-DF2, all of them were too strong. RPBE's error is mostly that of NH₃ and two alkanes, which it binds too weakly or not at all. In rev-vdW-DF2, 7 differences between them of over 0.2 eV (0.61 on average) were 25% off, and 100% had the right sign. So rev-vdW-DF2 missed our pass mark (0.2 eV and 25%, with differences under 50% off and 85% right in sign). Trends between faces are barely tested. No measured case had a halogen, a precursor or a large ligand, or was on Mo or a compound.", "In all 26 whole reactions that were checked against tabulated enthalpies (of metal halides, carbonyls and RuO₄), all four methods put the way from the gaseous precursor to the film too far uphill, by a mean 1.6 to 1.9 eV a molecule (47% to 57% of the mean size). Their spread doesn't show this error, and how it's shared among the steps is unknown.", "A random 75 early fragments were searched again, about three times as hard and from another seed. In rev-vdW-DF2 that found a state over 0.1 eV lower (3% of a mean formation energy) in 6 of them, by at most 0.8 eV. The larger ones among them had had about 50 to 65 starts on PET-MAD, where later ones have 112."], "first_starts_that_became_something_else_on_PET-MAD": {"Al(acac)* + Cl*": 7, "Al(CH3C(O)CC(CH3)O)Cl* + H*": 6, "Al(CH3C(CH)O)(CH3CO)Cl*": 1}, "formation_energy_eV": {"reaction": "Al(solid) + 5 CH4(g) + 2 H2O(g) + HCl(g) → Al(acac)Cl* + 9 H2(g)", "rev-vdW-DF2": 0.12, "r²SCAN+rVV10": 0.36, "optB88-vdW": -0.11, "RPBE": 3.28, "range": "3.39 eV, 350% of their mean size (0.47 eV without RPBE)", "signs": "differ"}, "in_rev-vdW-DF2": {"bonded": "Al to 2 Al and 1 Ru; C to 1 Ru (×3); H to 1 Ru; C to 1 Al and 1 Ru; O to 1 Al (×2)", "bonds_to_the_slab_Å": {"Al1–Ru(s)": [2.47], "Al1–Al(s)": [2.77, 2.86], "C2–Ru(s)": [2.39], "H3–Ru(s)": [1.84], "C6–Ru(s)": [2.27], "C6–Al(s)": [2.51], "O7–Al(s)": [1.95], "C8–Ru(s)": [2.19], "C10–Ru(s)": [2.22], "O15–Al(s)": [1.97]}, "own_bonds_Å": {"C2–H3": 1.21, "C2–C6": 1.48, "Al1–O7": 1.88, "C6–O7": 1.42, "C6–C8": 1.46, "C8–C10": 1.43, "C10–C11": 1.5, "Al1–O15": 1.86, "C10–O15": 1.42, "Al1–Cl16": 2.13}, "bader_charge_e": -0.59, "bader_charges_e": {"Al1": 2.25, "C2": -0.05, "C6": 0.35, "O7": -1.41, "C8": -0.1, "C10": 0.36, "C11": 0.03, "O15": -1.4, "Cl16": -0.83}, "work_function_eV": {"clean": 4.91, "with_it": 4.73}, "d_band_centre_of_the_bonded_atoms_when_clean_eV": -0.83, "largest_move_of_a_slab_atom_Å": 0.27, "poses_and_their_eV_above_it_on_the_structures_mesh": [["Al to 2 Al and 1 Ru; C to 1 Ru (×3); H to 1 Ru; C to 1 Al and 1 Ru; O to 1 Al (×2)", 0.0], ["Al to 2 Al and 1 Ru; C to 1 Ru (×2); H to 1 Ru; O to 1 Al", 0.03], ["Al to 2 Al and 1 Ru; H to 1 Ru (×2); C to 1 Ru (×3); O to 1 Al (×2)", 0.04], ["Al to 2 Al and 1 Ru; C to 1 Al and 1 Ru; O to 1 Al (×2); C to 1 Ru (×2)", 0.15], ["Al to 2 Al and 1 Ru; C to 1 Ru (×2); O to 1 Al (×2); C to 2 Ru", 0.21]], "structure_Å": "Al1 0.00 0.00 2.14; C2 0.88 -4.08 2.62; H3 0.70 -4.98 1.84; H4 1.69 -4.46 3.25; H5 -0.08 -4.06 3.14; C6 1.19 -2.76 2.00; O7 0.11 -1.86 1.92; C8 2.51 -2.16 2.19; H9 3.26 -2.80 2.67; C10 2.83 -0.77 2.07; C11 4.09 -0.24 2.70; H12 3.86 0.22 3.67; H13 4.86 -1.01 2.83; H14 4.55 0.61 2.10; O15 1.84 0.24 2.05; Cl16 -0.74 0.47 4.09; Al(s) 1.92 0.73 0.15; Al(s) 0.14 -1.72 -0.02; Ru(s) -0.68 0.75 -0.11; Ru(s) 1.10 -4.18 0.24; Ru(s) 2.94 -1.75 0.08"}, "run_times": ["a search for a fragment's poses with the learned potential PET-MAD (80 atoms): 531 s on 16 vCPUs (AMD EPYC).", "relaxations with a learned potential, and not DFT (80 atoms): 30 s on one shared H100.", "rev-vdW-DF2 relaxation of a slab, 6 runs (64 to 80 atoms): 22 to 165 s each on 16 vCPUs (AMD EPYC, Intel Xeon).", "rev-vdW-DF2 single point on a slab, with a search for lower electronic states, 4 runs (64 to 80 atoms): 40 to 566 s each on 16 vCPUs (AMD EPYC, Intel Xeon).", "r²SCAN+rVV10 single point on a slab, with a search for lower electronic states, 2 runs (64 to 80 atoms): 60 to 132 s each on 16 vCPUs (AMD EPYC, Intel Xeon).", "optB88-vdW single point on a slab, with a search for lower electronic states, 2 runs (64 to 80 atoms): 61 to 140 s each on 16 vCPUs (Intel Xeon).", "RPBE single point on a slab, with a search for lower electronic states, 2 runs (64 to 80 atoms): 22 to 47 s each on 16 vCPUs (Intel Xeon).", "rev-vdW-DF2 force constants of an adsorbate by finite differences in the DFT code, 3 runs (80 atoms): 271 to 634 s each on 16 vCPUs (AMD EPYC, Intel Xeon)."]}